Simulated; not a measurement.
{"formula": "Rb2SeCl6", "space_group": "Fm-3m", "property": "refractive index and optical absorption", "method": {"name": "r²SCAN+rVV10 by independent particles, moved to HSE06's gap, without excitons, local fields, phonons or spin–orbit coupling", "program": "dft", "known_error": "In our tests on 54 crystals with direct gaps over 1.2 eV, it missed the refractive index measured below the gap by 3% on average, while Abbe numbers were about a quarter too high, and absorption near the edge was often only half the measured."}, "notes": ["The onsets share the error of HSE06's gap. In our tests on 150 semiconductors to which it gave 1 to 4 eV, HSE06 missed the measured gap by 0.3 eV on average, and was up to about 1 eV too narrow in ionic ones.", "The remaining notes are on the crystal's structure and ground state.", "The gap of a halide in r²SCAN+rVV10 is typically 25 to 35% too narrow, by our tests."], "values": {"refractive_index_at_long_wavelengths": 2.09, "electronic_permittivity": 4.35, "refractive_index_at_589_nm": 2.22, "abbe_number": 10, "onset_of_direct_absorption_at_1_per_μm_eV": 3.4, "onset_above_band_gap_eV": 0.28, "onset_of_direct_absorption_at_10_per_μm_eV": 3.47, "direct_absorption_at_589_nm_per_μm": 0, "efficiency_of_an_ideal_solar_cell_0.5_μm_thick_by_direct_absorption_percent": 1.6}, "structure": {"cell": {"a": 9.92}, "sites": [["Rb", "8c", 0.25, 0.25, 0.25], ["Se", "4a", 0, 0, 0], ["Cl", "24e", 0.2432, 0, 0]], "relaxed_in": "r²SCAN+rVV10", "starting_structure": "a measured one from the Crystallography Open Database"}, "ground_state": {"method": "r²SCAN+rVV10", "program": "dft", "energy_above_hull_meV_per_atom": 0, "magnetic_order": "none"}, "notes_on_the_results": {"notes": ["Every transition is moved up by 0.58 eV, which makes the least direct gap 3.40 eV, as in HSE06. The band gap in HSE06 is 3.12 eV, and without phonons nothing is absorbed between the two.", "The transition across r²SCAN+rVV10's least direct gap, at L, is allowed: its Kane energy 2|p|²/m is 1.70 eV, as a mean over polarisations.", "Up to 10 eV, the mean ε₂, smoothed, has peaks of 8.0 at 4.2 eV and 7.1 at 5.3 eV.", "Sunlight (AM1.5G) offers 1.3 mA/cm² above the band gap of 3.12 eV, of which a film 500 nm thick on a mirror, with no reflection at its front, absorbs 0.6 by direct transitions. With only the radiative loss of a perfect absorber with that gap, a film's efficiency would be 1.6%."]}, "run_times": {"this_property": ["HSE06 single point (9 atoms, 4×4×4 k-mesh): 10 s on 16 vCPUs (AMD EPYC).", "r²SCAN+rVV10 single point with independent-particle optics, 2 runs (9 atoms, 4×4×4 k-mesh): 11 s (1 k-point for the optics, 20 empty bands) and 40 s (45 empty bands) on 4 vCPUs (AMD EPYC).", "Together these used 6.1 vCPU-minutes."]}}